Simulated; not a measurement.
{"formula": "BaAg2GaGe", "space_group": "P4/nmm", "property": "orbital make-up of the electronic states", "method": {"name": "r²SCAN, with Löwdin's projections of the states", "program": "our DFT code", "known_error": "In our tests on 61 crystals, our DFT code and VASP agreed within 0.05 eV on a centre and 1 point on a share nine times in ten, but another choice of orbitals often changes a share by 10 to 60% of itself, and typically moves a centre by 0.1 eV, or by 0.3 for an early metal's d and 0.7 for a metal's p."}, "notes": ["Our DFT code projects the states on free atoms' orbitals, made orthogonal by Löwdin's method, and our own script averages over energy, so counts and shares are approximate.", "A shell's centre is the mean energy of the middle 80% of its filled states, over all its element's atoms, and its marks are the means around their 10% and 90% points. Its count includes its share of the bonds, so a formally empty shell has one too.", "Energies are from the Fermi level, and states are counted down to −12 eV, or −17 for Ba 5p, Ga 4s, Ga 4p, Ge 4s and Ge 4p. A shell may have gaps between its marks, so its centre is a mean and needn't be a level. Weight in a distant band can pull a mark far out, and the centre too.", "Densities of states are of both spins, and are converged to about 5%, except beside narrow peaks and in dips. Those at the Fermi level are averaged over about 0.1 eV, so beside a steep edge they take in its tail.", "The rest of the states lies in shells that aren't named, such as most elements' outer s, or in no orbital, as between the atoms. Most metals' empty p shells aren't projected on, so their neighbours' counts and shares take in part of that weight.", "The empty d shell of Ba is projected on for the shares, and not for the counts.", "The d shell of Ba is wide enough to take in part of the neighbours' states, so its weight at the Fermi level can be too high.", "These states are calculated without spin–orbit coupling, which would split Ba 5p."], "values": {"filled_shells": {"Ba 5p": {"electrons_per_atom": 6.0, "centre_eV": -13.35, "lower_mark_eV": -13.5, "upper_mark_eV": -12.6}, "Ag 4d": {"electrons_per_atom": 9.8, "centre_eV": -5.0, "lower_mark_eV": -5.7, "upper_mark_eV": -4.1}, "Ga 4s": {"electrons_per_atom": 1.5, "centre_eV": -5.9, "lower_mark_eV": -8.1, "upper_mark_eV": -1.8}, "Ga 4p": {"electrons_per_atom": 2.4, "centre_eV": -2.4, "lower_mark_eV": -6.9, "upper_mark_eV": -0.3}, "Ge 4s": {"electrons_per_atom": 1.7, "centre_eV": -8.21, "lower_mark_eV": -9.1, "upper_mark_eV": -3.0}, "Ge 4p": {"electrons_per_atom": 3.5, "centre_eV": -2.08, "lower_mark_eV": -5.3, "upper_mark_eV": -0.3}}, "states_at_the_fermi_level_per_eV_per_atom": 0.5, "mean_states_per_eV_per_atom_in_ranges_from_the_fermi_level": {"−1.5 to 0 eV": 0.52, "−0.3 to 0 eV": 0.57, "0 to 0.3 eV": 0.45, "0 to 1.5 eV": 0.37}, "shares_at_the_fermi_level_percent": {"Ge 4p": 32, "Ga 4p": 26, "Ba 5d": 23, "Ag 4d": 7, "Ga 4s": 2, "Ge 4s": 1, "the rest": 8}, "states_at_the_fermi_level_per_eV_per_atom_of_its_element": {"Ba 5d": 0.57, "Ag 4d": 0.092, "Ga 4s": 0.059, "Ga 4p": 0.66, "Ge 4s": 0.033, "Ge 4p": 0.78}}, "structure": {"origin_choice": 2, "cell": {"a": 4.6, "c": 10.964}, "sites": [["Ba", "2c", 0.25, 0.25, 0.2455], ["Ag", "2a", 0.75, 0.25, 0], ["Ag", "2c", 0.25, 0.25, 0.6266], ["Ga", "2b", 0.75, 0.25, 0.5], ["Ge", "2c", 0.25, 0.25, 0.8704]], "relaxed_in": "r²SCAN", "starting_structure": "a calculated one from the Open Quantum Materials Database"}, "ground_state": {"method": "r²SCAN", "program": "our DFT code", "energy_above_hull_meV_per_atom": 88, "magnetic_order": "none"}, "notes_on_the_results": {"notes": ["Within 1.5 eV of the Fermi level the density of states, per eV and atom and averaged over about 0.1 eV, is highest (0.73) at −0.40 eV. It stays above half of that from −1.13 to +0.62 eV. Within 1.5 eV of the Fermi level it is lowest (0.26) at +1.30 eV."]}, "run_times": {"this_property": ["Our DFT code, r²SCAN single point with density of states, 2 runs (10 atoms, 256 k-points, 1,176-point k-mesh for the density of states): 30 to 46 s each on 16 vCPUs (Intel Xeon).", "Of these, the runs added for the analysis of the shells (methods run: r²SCAN) used 12 vCPU-minutes.", "Of these, the runs added for the analysis of the Fermi level (methods run: r²SCAN) used 8.0 vCPU-minutes.", "A calculation may also rest on runs that weren't added for it."]}}